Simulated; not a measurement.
{"material": "amorphous SiO₂/largely crystalline HfO₂ with an oxide layer of 75% Dy and 25% Ti", "family": "dipole layers between amorphous silica and largely crystalline hafnia", "design": {"dopant": "Dy", "codopant": "Ti", "share": 25}, "added_cations_1e14_per_cm2": {"Dy": 5.44, "Ti": 1.81}, "method": "Learned potentials made this structure. NEP89 quenched the two films, and PET-MAD relaxed them, and then, with every mass set to 25 u, melted the middle of the stack at 5000 K, held it at 3200 K for 4.5 ps, cooled it to 1400 K in 9 ps and then to 100 K, and relaxed it. r²SCAN in our DFT code at 500 eV (PAW, Γ point, dipole correction) then relaxed it for up to 12 steps, towards 0.12 eV/Å. Atoms tagged 0 stayed where the potentials put them, and those tagged 2 moved as one body. The undoped stacks' and crystalline oxides' values were calculated beforehand in our DFT code, with the same PAW files. A threshold shift is the vacuum step of a blank, which is the same stack with a layer of HfO₂, less this stack's. The learned potential is poor for open 4f shells, so it melted Y in place of Dy, and only the DFT relaxation tells the two apart. There Dy is trivalent, with its 4f electrons held in the core, so their levels are left out of the gap.", "check_against_measurements": "This method missed its check: for six elements, differences between mean shifts were 0.32 V off, where 0.25 was allowed and predicting no change gives 0.44. That supports a large change's direction, and not its size. The other quantities are unchecked. Measured with Dy alone, in other stacks: about −0.25 V from a 1 nm cap, of which an unknown share reached the interface (Van Elshocht et al., Journal of Vacuum Science and Technology B 27, 209, 2009). Measured with Ti alone, in other stacks: about +0.25 V for 1 nm of its oxide (Maeng et al., Applied Physics Letters 96, 082905, 2010).", "limits": "There is no silicon channel, gate metal or fixed charge, and the layer was put at the interface by hand. The potentials have no explicit long-range electrostatics. PET-MAD's energies favour large dipoles more than r²SCAN's do, so it probably exaggerates differences between layers. The slab's free faces can set its gap. The melt's height is fixed by an assumed volume for each oxide, which the added thickness mostly repeats.", "note": "This is one small glass. Its step scatters from glass to glass by 0.6 to 1.2 V, depending on the layer, so only the mean of many is a prediction. A state's shares are as our DFT code divides it among the atoms, and another division would give other shares.", "caution": "Some of these results are doubtful; see the notes after them.", "zero_of_the_shifts": "The blank only adds HfO₂ to HfO₂, which should shift nothing, yet its vacuum step lies 0.26 ± 0.05 V from that of the stack with no layer, for an unknown cause. So the zero of these shifts is unsure by about that much, and those from the blank were mostly more negative than the measured ones. This layer's mean shift is negative from the blank and positive from the stack with no layer, so the calculation doesn't show which way it moves a threshold.", "threshold_shift_of_all_cells_V": {"mean": -0.188, "standard_error": 0.069, "cells": 127, "mean_from_the_stack_with_no_layer": 0.077}, "r2SCAN": {"vacuum_step_hafnia_less_silica_eV": -0.292, "slab_gap_eV": 3.073, "highest_filled_state_shares": {"Si": 0.0, "O": 0.95, "Hf": 0.05, "Ti": 0.0, "Dy": 0.0}, "lowest_empty_state_shares": {"Si": 0.01, "O": 0.24, "Hf": 0.03, "Ti": 0.7, "Dy": 0.03}, "threshold_shift_V": -1.849, "largest_force_left_eV_per_angstrom": 0.278, "dopants": {"Dy": {"effective_coordination_number": 4.88, "oxygen_bond_angstrom": 2.237, "share_of_its_oxygens_on_Si": 0.5, "share_of_its_oxygens_on_Hf": 0.57}, "Ti": {"effective_coordination_number": 4.55, "oxygen_bond_angstrom": 1.891, "share_of_its_oxygens_on_Si": 0.4, "share_of_its_oxygens_on_Hf": 0.6}}, "Si_O_Si_bridges": 40, "oxygens_on_one_Si": 17, "O_O_bonds": 0}, "structure_from_the_learned_potentials": {"cell_angstrom": [10.5, 10.5, 29.0], "elements": "Si Si O O O Si O Si Si O O Si O O Si O O O O O O Si O O Si Si Si Si O O O Si O O O O Si O Si O O O O O Si O O O Si O O Si O Si O O Si O O O Si O Si O O O O O Si O Si O Hf O Hf O O O O O O O O O Hf Hf Hf Hf O O O O O O O Hf Hf Hf O O O O O Hf Hf O O O O Hf O Hf O O O Hf O Hf Hf O Hf O O Hf O O O O Hf Hf Hf O Hf O O O O O Hf O Hf O O O O Ti O Dy O O O Dy O O O Dy Dy Dy Ti O O O Dy O O", "tags": "110100111011100001001011010000100110001000000011011111000101111100111011111111111121212121222112112221222221222212122122121212212121112121111222111111111111111111111", "positions_angstrom": [[1.639, 6.296, 14.919], [5.654, 7.458, 9.389], [6.332, 1.3, 5.079], [1.993, 3.096, 13.581], [5.314, 8.679, 8.286], [4.929, 1.329, 5.932], [4.335, 1.715, 11.871], [7.964, 2.769, 10.06], [3.276, 1.257, 10.68], [9.841, 3.925, 6.806], [6.389, 2.497, 10.525], [5.992, 1.606, 11.824], [0.873, 3.888, 11.416], [1.359, 10.039, 5.325], [8.41, 9.022, 7.273], [3.289, 8.158, 5.506], [5.456, 6.79, 6.302], [8.695, 3.129, 11.402], [3.045, 9.826, 7.518], [9.927, 9.384, 6.844], [4.397, 6.539, 9.875], [8.284, 3.799, 7.267], [2.779, 2.602, 9.984], [2.085, 0.662, 11.642], [10.483, 0.13, 5.97], [0.591, 10.488, 11.754], [7.74, 1.018, 5.853], [6.879, 6.454, 6.996], [4.402, 2.863, 6.012], [0.426, 1.409, 6.841], [0.823, 9.044, 12.536], [3.821, 6.833, 6.285], [3.861, 0.31, 5.242], [4.7, 3.29, 14.712], [7.011, 8.612, 13.215], [8.003, 7.577, 6.668], [0.567, 2.962, 7.232], [3.082, 6.84, 7.763], [1.514, 3.656, 9.98], [7.867, 2.301, 6.84], [8.279, 9.181, 8.865], [9.19, 0.723, 5.099], [6.716, 6.516, 8.616], [3.444, 5.372, 5.658], [4.472, 10.071, 8.292], [1.948, 3.514, 6.658], [3.096, 5.219, 18.198], [6.145, 0.03, 11.453], [2.856, 9.693, 5.888], [9.562, 2.697, 20.332], [8.422, 1.226, 9.573], [3.355, 5.752, 8.913], [6.231, 8.031, 10.774], [6.171, 3.488, 18.764], [8.104, 3.951, 8.859], [0.556, 2.949, 8.85], [3.469, 4.04, 6.608], [10.078, 0.713, 12.762], [7.447, 10.14, 6.635], [6.606, 1.869, 13.289], [4.369, 4.862, 14.741], [4.625, 5.705, 13.421], [0.967, 4.214, 13.029], [1.474, 5.757, 13.372], [3.98, 4.497, 8.113], [5.157, 0.792, 7.466], [2.036, 5.162, 9.603], [0.416, 2.712, 16.062], [6.906, 9.152, 11.706], [7.414, 4.981, 6.572], [8.934, 10.24, 9.933], [0.516, 7.705, 14.837], [8.322, 1.238, 19.616], [0.52, 4.057, 18.453], [7.424, 9.087, 16.715], [10.029, 4.109, 13.707], [6.728, 7.479, 17.995], [6.982, 0.471, 16.402], [9.422, 8.006, 20.342], [8.862, 5.492, 17.23], [7.411, 10.054, 18.981], [8.427, 7.745, 15.542], [2.373, 9.595, 23.913], [7.947, 2.999, 15.624], [2.371, 2.91, 22.387], [6.054, 2.06, 15.794], [5.87, 8.159, 22.393], [7.582, 8.197, 19.624], [4.121, 6.756, 21.907], [10.004, 0.128, 19.902], [9.372, 9.591, 23.918], [7.621, 9.278, 22.1], [2.37, 1.534, 23.86], [9.154, 8.504, 17.86], [1.846, 10.462, 15.02], [4.123, 0.245, 23.485], [9.235, 3.505, 17.056], [0.333, 0.666, 16.389], [2.372, 6.785, 23.862], [0.621, 9.278, 22.097], [0.624, 6.757, 21.906], [5.682, 2.651, 20.094], [0.621, 4.028, 22.094], [5.871, 2.911, 22.387], [7.622, 0.244, 23.486], [2.369, 4.343, 23.914], [7.62, 6.758, 21.907], [1.262, 9.889, 17.627], [4.12, 1.507, 21.903], [7.622, 5.494, 23.486], [0.624, 1.506, 21.902], [9.372, 2.91, 22.387], [0.56, 7.007, 18.333], [5.873, 4.339, 23.916], [5.689, 8.351, 20.324], [4.121, 5.494, 23.488], [7.623, 1.506, 21.903], [1.937, 3.978, 17.025], [0.622, 5.494, 23.485], [9.372, 6.781, 23.86], [0.422, 8.862, 19.199], [4.122, 4.029, 22.099], [2.346, 3.039, 20.291], [9.372, 8.16, 22.391], [9.735, 1.58, 17.969], [4.125, 9.281, 22.096], [9.372, 1.53, 23.856], [9.383, 10.324, 15.431], [2.373, 8.161, 22.39], [4.969, 6.378, 17.733], [0.622, 0.245, 23.483], [3.847, 8.008, 18.185], [3.8, 1.817, 19.361], [5.238, 2.78, 17.606], [5.871, 9.588, 23.921], [2.153, 8.113, 20.225], [9.372, 4.341, 23.914], [2.833, 4.98, 15.368], [3.886, 9.161, 19.817], [7.695, 2.974, 18.471], [0.784, 1.815, 19.661], [5.873, 1.529, 23.854], [7.622, 4.029, 22.097], [5.869, 6.78, 23.862], [5.525, 8.607, 16.006], [2.024, 8.9, 14.006], [0.041, 10.283, 10.225], [3.268, 1.522, 13.866], [4.45, 0.869, 15.542], [2.876, 7.484, 15.048], [3.66, 9.297, 13.435], [3.698, 9.703, 16.633], [5.937, 5.053, 18.874], [2.452, 0.378, 19.99], [5.222, 5.705, 15.9], [8.83, 2.452, 13.412], [1.504, 5.681, 19.747], [5.113, 7.678, 14.095], [9.79, 6.914, 16.77], [3.985, 0.151, 9.747], [2.393, 2.131, 17.879], [0.712, 5.624, 16.129], [9.301, 8.866, 13.846], [4.509, 0.092, 18.544], [8.462, 9.479, 11.336]]}, "structure_after_r2SCAN": {"cell_angstrom": [10.5, 10.5, 29.0], "elements": "Si Si O O O Si O Si Si O O Si O O Si O O O O O O Si O O Si Si Si Si O O O Si O O O O Si O Si O O O O O Si O O O Si O O Si O Si O O Si O O O Si O Si O O O O O Si O Si O Hf O Hf O O O O O O O O O Hf Hf Hf Hf O O O O O O O Hf Hf Hf O O O O O Hf Hf O O O O Hf O Hf O O O Hf O Hf Hf O Hf O O Hf O O O O Hf Hf Hf O Hf O O O O O Hf O Hf O O O O Ti O Dy O O O Dy O O O Dy Dy Dy Ti O O O Dy O O", "tags": "110100111011100001001011010000100110001000000011011111000101111100111011111111111121212121222112112221222221222212122122121212212121112121111222111111111111111111111", "positions_angstrom": [[1.82, 6.256, 14.676], [5.655, 7.467, 9.385], [6.332, 1.3, 5.079], [1.843, 3.12, 14.028], [5.314, 8.679, 8.286], [4.929, 1.329, 5.932], [4.342, 1.748, 11.831], [7.964, 2.784, 10.053], [3.336, 1.251, 10.615], [9.841, 3.925, 6.806], [6.391, 2.596, 10.552], [6.008, 1.654, 11.812], [1.209, 3.569, 11.495], [1.359, 10.039, 5.325], [8.41, 9.022, 7.273], [3.289, 8.158, 5.506], [5.456, 6.79, 6.302], [8.787, 3.047, 11.357], [3.045, 9.826, 7.518], [9.927, 9.384, 6.844], [4.399, 6.543, 9.878], [8.284, 3.799, 7.267], [2.873, 2.527, 9.782], [2.12, 0.706, 11.556], [10.483, 0.13, 5.97], [0.575, 10.61, 11.636], [7.74, 1.018, 5.853], [6.879, 6.454, 6.996], [4.402, 2.863, 6.012], [0.426, 1.409, 6.841], [0.727, 9.094, 12.244], [3.821, 6.833, 6.285], [3.861, 0.31, 5.242], [4.543, 3.051, 14.578], [7.07, 8.607, 13.116], [8.003, 7.577, 6.668], [0.567, 2.962, 7.232], [3.082, 6.84, 7.763], [1.605, 3.563, 9.951], [7.867, 2.301, 6.84], [8.279, 9.181, 8.865], [9.19, 0.723, 5.099], [6.716, 6.516, 8.616], [3.444, 5.372, 5.658], [4.472, 10.071, 8.292], [1.948, 3.514, 6.658], [3.023, 4.711, 17.888], [6.179, 0.09, 11.402], [2.856, 9.693, 5.888], [9.446, 2.224, 20.008], [8.302, 1.246, 9.466], [3.354, 5.749, 8.923], [6.233, 8.071, 10.76], [6.047, 3.05, 18.54], [8.104, 3.951, 8.859], [0.556, 2.949, 8.85], [3.469, 4.04, 6.608], [10.216, 0.905, 12.703], [7.447, 10.14, 6.635], [6.655, 1.867, 13.261], [4.52, 4.671, 14.65], [4.86, 5.481, 13.331], [1.066, 4.163, 13.018], [1.821, 5.603, 13.143], [3.98, 4.497, 8.113], [5.157, 0.792, 7.466], [2.055, 5.109, 9.63], [0.059, 2.4, 15.7], [6.948, 9.222, 11.647], [7.414, 4.981, 6.572], [8.917, 10.317, 9.866], [0.701, 7.539, 14.294], [8.156, 0.713, 19.395], [0.465, 3.719, 17.954], [7.403, 8.734, 16.39], [10.045, 4.314, 13.433], [6.619, 7.082, 17.614], [6.973, 0.158, 16.153], [9.309, 7.497, 20.02], [8.77, 5.083, 17.068], [7.282, 9.584, 18.649], [8.527, 7.344, 15.259], [2.26, 9.079, 23.576], [7.853, 2.799, 15.503], [2.257, 2.395, 22.05], [6.061, 1.735, 15.485], [5.757, 7.644, 22.056], [7.471, 7.696, 19.275], [4.008, 6.24, 21.57], [9.811, -0.398, 19.674], [9.259, 9.075, 23.581], [7.507, 8.762, 21.763], [2.257, 1.018, 23.523], [9.049, 8.049, 17.612], [1.891, 10.264, 14.725], [4.01, -0.271, 23.148], [9.13, 3.082, 17.023], [0.314, 0.345, 16.109], [2.258, 6.269, 23.526], [0.508, 8.762, 21.76], [0.511, 6.241, 21.569], [5.458, 2.182, 19.79], [0.507, 3.512, 21.758], [5.758, 2.395, 22.051], [7.509, -0.272, 23.149], [2.255, 3.827, 23.577], [7.506, 6.242, 21.57], [1.073, 9.469, 17.339], [4.007, 0.991, 21.567], [7.508, 4.978, 23.149], [0.51, 0.99, 21.565], [9.258, 2.394, 22.05], [0.487, 6.552, 18.083], [5.759, 3.823, 23.58], [5.568, 7.852, 19.976], [4.007, 4.979, 23.151], [7.509, 0.99, 21.566], [1.807, 3.668, 16.422], [0.509, 4.978, 23.148], [9.258, 6.265, 23.523], [0.328, 8.383, 18.93], [4.008, 3.513, 21.762], [2.181, 2.555, 19.88], [9.258, 7.644, 22.054], [9.713, 1.119, 17.74], [4.011, 8.765, 21.759], [9.258, 1.014, 23.519], [9.375, 9.924, 15.207], [2.259, 7.645, 22.053], [4.878, 5.882, 17.563], [0.509, -0.271, 23.146], [3.813, 7.621, 17.812], [3.626, 1.473, 18.781], [5.145, 2.418, 17.318], [5.757, 9.073, 23.585], [2.103, 7.688, 19.892], [9.259, 3.825, 23.578], [3.028, 5.08, 15.279], [3.801, 8.752, 19.456], [7.552, 2.466, 18.3], [0.633, 1.22, 19.426], [5.759, 1.013, 23.518], [7.509, 3.513, 21.76], [5.755, 6.264, 23.526], [5.57, 8.342, 15.569], [2.051, 8.793, 13.584], [0.016, 10.489, 10.098], [3.169, 1.454, 13.768], [4.503, 0.513, 15.096], [2.995, 7.505, 14.805], [3.64, 9.034, 12.854], [3.722, 9.314, 16.244], [5.898, 4.624, 18.741], [2.314, -0.044, 19.54], [5.484, 5.182, 15.862], [8.941, 2.531, 13.464], [1.442, 5.099, 19.387], [5.109, 7.571, 13.626], [9.69, 6.471, 16.587], [4.04, 0.094, 9.761], [2.334, 1.758, 17.189], [0.757, 5.514, 15.748], [9.348, 8.532, 13.606], [4.4, -0.289, 18.181], [8.501, 9.56, 11.284]]}, "notes_on_the_results": {"known_limit": "Where our DFT code holds a lanthanide's 4f shell in the core, it uses pslibrary's PAW files with an added f projector. That projector was set by agreement with VASP, so a repeat in VASP isn't wholly independent. "}, "run_times": ["melt and quench of 2 cells with the learned potential PET-MAD, 64 runs (165 atoms): 1,990 to 5,839 s each on 4 vCPUs (AMD EPYC, Intel Xeon).", "r²SCAN relaxation in our DFT code, 128 runs (165 atoms): 114 to 1,464 s each on 16 vCPUs (AMD EPYC, Intel Xeon).", "HSE06 single point in our DFT code, 4 runs (165 atoms): 517 to 882 s each on 16 vCPUs (AMD EPYC)."]}